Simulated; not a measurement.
{"reaction": "RhCp(C2H4)2 → Rh(C2H4)2 + Cp", "what": "Loss of Cp from (cyclopentadienyl)bis(ethylene)rhodium as a radical, in the gas", "ligands": {"Cp": "cyclopentadienyl", "C2H4": "ethylene"}, "about": "Each species is calculated as one uncharged molecule in vacuum, in its lowest form found, whatever its form in a real solid, liquid or vapour. Molecules are chosen to fill series, and some have never been made.", "series": ["Loss of Cp from MCp(C2H4)2 as a radical, in the gas", "Loss of X from Rh(C2H4)2X as a radical, in the gas"], "method": {"program": "The DFT code, in Gaussian basis sets, with all electrons and scalar relativity (X2C).", "structures": "Shapes, conformers and spins were searched with the learned potential OrbMol-v2. The lowest few of each spin were then relaxed in PBE0-D3(BJ), which also gave the harmonic vibrations. That used x2c-TZVPPall on C and H, and the energies' basis on other atoms.", "energies": "Single points on those structures, each with a search for lower electronic states, in x2c-TZVPPall (quadruple zeta from K on) with added diffuse functions, and with no counterpoise correction. Open shells are unrestricted, and so is a singlet where that lowers it. Each species has the spin that is lowest in ωB97M-V, which is the main method. ωB97M(2) is a double hybrid. Its second-order term can fail badly for a partly filled d shell, above all in the first row.", "CCSD(T)": "On restricted Hartree–Fock orbitals, in x2c-TZVPPall, plus MP2's change on going to x2c-QZVPPall with added diffuse functions. Hf to Hg instead have cc-pwCVTZ-PP and cc-pwCVQZ-PP, with core potentials. The valence is correlated, with any shells just under it, and the rest is frozen. It isn't extrapolated to a complete basis.", "thermal_terms": "An ideal gas at 1 bar, of rigid rotors with PBE0-D3(BJ)'s unscaled harmonic vibrations. The entropy of modes under about 100 cm⁻¹ is damped by Grimme's formula. Only one conformer counts, so entropies and free energies of floppy molecules are rough. All the methods share these terms, and the spin–orbit shift.", "charges_and_bond_orders": "Intrinsic charges and spin populations come from the DFT code's own form of intrinsic atomic orbitals, and bond orders are Wiberg–Mayer indices in similar orbitals.", "spin_orbit_coupling": "Its shift is that of self-consistent two-component PBE0, in a triple-zeta basis with spin–orbit core potentials on heavy atoms. A light degenerate radical has its first-order lowering instead, and a free F, Cl or Br atom has its hydride's shift plus that lowering (an atom's from the DFT code's built-in PBE atom)."}, "check_against_measurements": "This reaction counts as unchecked, as the check had too few cases like it. On 30 measured transition metals' bond enthalpies (nearly all to F, Cl or methyl, and none of them to Zr or Hf), ωB97M-V is off by a mean of 18 kJ/mol (4.8%), and passes the marks that were set beforehand.", "check_of_the_search": "Of 139 random reactions that were searched again, with 2.5 times the effort and other random starts, 0 of 263 species and 2 of 32 saddles came out over 4 kJ/mol lower. The largest fall in a barrier was 41 kJ/mol (13%). The reaction enthalpies moved by a mean of 0.1 kJ/mol (0.04%). That leaves out 1 whose repeat hadn't ended.", "doubts": ["Some of these results are doubtful; see the notes after them."], "products_less_reactants": {"enthalpy_at_298_K_kJ_per_mol": {"ωB97M-V": 328.4, "PBE0-D3(BJ)": 330.2, "r²SCAN-D4": 336.0, "ωB97M(2)": 386.3, "CCSD(T)": 368.4}, "agreement": "The 5 values agree on its sign. They span 58 kJ/mol, or 18% of ωB97M-V's.", "its_parts_kJ_per_mol": {"ωB97M-V electronic energy": 348.5, "spin–orbit shift": -2.2, "PBE0-D3(BJ) zero-point energy": -23.8, "heating to 298 K": 5.8}, "PBE0-D3(BJ)_entropy_at_298_K_J_per_mol_K": 197, "ωB97M-V_Gibbs_energy_at_1_bar_kJ_per_mol": {"298 K": 270, "500 K": 230, "700 K": 190}, "D3(BJ)_dispersion's_part_of_PBE0's_value_kJ_per_mol": 24.6}, "the_broken_bond_in_PBE0-D3(BJ)": {"ligand": "Cp", "binds": "by 5 of its 5 possible donor atoms", "distances_Å": {"Rh–C": [2.208, 2.216, 2.241, 2.269, 2.271]}, "sum_of_those_bonds'_orders": 1.09, "ligand's_intrinsic_charge_e": -0.35, "ligand's_Bader_charge_e": -0.22, "electronic_energy_to_part_the_unrelaxed_fragments_kJ_per_mol": 424, "their_relaxation_afterwards_kJ_per_mol": {"the rest": -60, "the ligand": -13}}, "ceilings_on_the_rate": {"method": "A rough ceiling, as no path was searched: the equilibrium constant, times the rate at which the two products would rejoin if every collision of hard spheres 5 Å across did so, and at most kT/h. A barrier to rejoining, a change of spin or the need to line up makes the real rate lower, perhaps by powers of ten. It's the forward rate alone, in the high-pressure limit, so a small molecule at a reactor's pressure can be far slower, and a surface far faster. The rates aren't checked against measurements, and an error of 10 kJ/mol changes one 8-fold at 300 °C. The methods share their entropies, whose error can be tenfold too, and isn't in the spread.", "200 °C": {"log10_of_the_rate_per_s": {"ωB97M-V": -16.2, "PBE0-D3(BJ)": -16.4, "r²SCAN-D4": -17.0, "ωB97M(2)": -22.6, "CCSD(T)": -20.6}, "spread_across_methods_in_powers_of_ten": 6.4, "in_ωB97M-V": {"set_by": "the products' parting", "ΔH_kJ_per_mol": 329, "log10_of_the_prefactor_of_exp(−ΔH/RT)_per_s": 20.1}}, "300 °C": {"log10_of_the_rate_per_s": {"ωB97M-V": -9.9, "PBE0-D3(BJ)": -10.1, "r²SCAN-D4": -10.6, "ωB97M(2)": -15.2, "CCSD(T)": -13.6}, "spread_across_methods_in_powers_of_ten": 5.3, "in_ωB97M-V": {"set_by": "the products' parting", "ΔH_kJ_per_mol": 328, "log10_of_the_prefactor_of_exp(−ΔH/RT)_per_s": 20.0}}, "400 °C": {"log10_of_the_rate_per_s": {"ωB97M-V": -5.5, "PBE0-D3(BJ)": -5.6, "r²SCAN-D4": -6.1, "ωB97M(2)": -10.0, "CCSD(T)": -8.6}, "spread_across_methods_in_powers_of_ten": 4.5, "in_ωB97M-V": {"set_by": "the products' parting", "ΔH_kJ_per_mol": 328, "log10_of_the_prefactor_of_exp(−ΔH/RT)_per_s": 19.9}}}, "species": [{"species": "RhCp(C2H4)2", "name": "(cyclopentadienyl)bis(ethylene)rhodium", "formula": "C9H13Rh", "spin": "singlet", "spins_tried": ["singlet", "triplet"], "starts_relaxed": {"by the learned potential": 38, "by DFT, until clearly higher": 2}, "in_PBE0-D3(BJ)": {"bonds_to_the_centre": [{"ligand": "Cp", "count": 1, "binds": "by 5 of its 5 possible donor atoms", "distances_Å": {"Rh–C": [2.208, 2.216, 2.241, 2.269, 2.271]}, "sum_of_those_bonds'_orders": 1.09, "ligand's_intrinsic_charge_e": -0.35}, {"ligand": "C2H4", "count": 2, "binds": "by 2 of its 2 possible donor atoms", "distances_Å": {"Rh–C": [2.106, 2.109]}, "sum_of_those_bonds'_orders": 1.07, "ligand's_intrinsic_charge_e": -0.2}], "angles_degrees": {"C2H4–Rh–C2H4": [95], "C2H4–Rh–Cp": [133]}, "centre's_charge_e": {"intrinsic": 0.76, "Bader": 0.51}, "dipole_moment_D": 0.77, "highest_filled_level_eV": -5.74, "orbital_gap_eV": 5.27, "zero_point_energy_kJ_per_mol": 507.7, "entropy_at_298_K_J_per_mol_K": 428, "strongest_harmonic_infrared_bands_[cm⁻¹,km/mol]": [[807, 67], [1228, 26], [1243, 32], [3133, 48], [3230, 46]], "atoms_Å": "Rh 0.000 0.000 0.000; C 0.162 -2.210 0.018; C 1.187 -1.735 -0.859; C 2.063 -0.938 -0.106; C 1.582 -0.912 1.240; C 0.438 -1.749 1.330; H -0.655 -2.857 -0.267; H 1.258 -1.938 -1.916; H 2.931 -0.417 -0.478; H 2.049 -0.389 2.061; H -0.125 -1.972 2.221; C -1.273 0.406 -1.632; C -2.045 0.112 -0.493; H -1.206 1.424 -1.995; H -1.131 -0.348 -2.399; H -2.501 -0.866 -0.383; H -2.571 0.905 0.025; C 0.516 2.044 0.012; C -0.261 1.746 1.147; H 0.087 2.608 -0.807; H 1.592 2.146 0.104; H -1.290 2.077 1.202; H 0.216 1.623 2.114"}}, {"species": "Rh(C2H4)2", "name": "bis(ethylene)rhodium", "formula": "C4H8Rh", "spin": "doublet", "⟨S²⟩_in_ωB97M-V": 0.753, "starts_relaxed": {"by the learned potential": 32, "by DFT, until clearly higher": 3}, "in_PBE0-D3(BJ)": {"bonds_to_the_centre": [{"ligand": "C2H4", "count": 2, "binds": "by 2 of its 2 possible donor atoms", "distances_Å": {"Rh–C": [2.12, 2.123]}, "sum_of_those_bonds'_orders": 1.06, "ligand's_intrinsic_charge_e": -0.19}], "angles_degrees": {"C2H4–Rh–C2H4": [179]}, "centre's_charge_e": {"intrinsic": 0.38, "Bader": 0.32}, "centre's_intrinsic_spin_population": 0.98, "dipole_moment_D": 0.01, "highest_filled_level_eV": -5.44, "orbital_gap_eV": 3.18, "zero_point_energy_kJ_per_mol": 278.6, "entropy_at_298_K_J_per_mol_K": 340, "strongest_harmonic_infrared_bands_[cm⁻¹,km/mol]": [[394, 59], [947, 22], [1260, 86], [1540, 18], [3116, 16]], "atoms_Å": "Rh 0.000 0.000 0.000; C -0.716 1.284 1.532; C 0.011 0.250 2.105; H -1.801 1.257 1.521; H -0.268 2.264 1.394; H -0.496 -0.601 2.551; H 1.037 0.406 2.424; C -0.213 -1.165 -1.759; C 0.945 -0.405 -1.855; H -0.166 -2.213 -1.478; H -1.121 -0.856 -2.270; H 0.959 0.508 -2.441; H 1.915 -0.848 -1.650"}}, {"species": "Cp", "name": "cyclopentadienyl radical", "formula": "C5H5", "smiles": "[CH]1C=CC=C1", "spin": "doublet", "⟨S²⟩_in_ωB97M-V": 0.767}], "notes_on_the_results": {"doubts": ["ωB97M-V's reaction energy is 40 kJ/mol below CCSD(T)'s 389 (both electronic), so the main value is unsure.", "The reaction energy by ωB97M(2) lies 50 kJ/mol outside the range of ωB97M-V, PBE0-D3(BJ) and r²SCAN-D4. Either side may be wrong, as where one determinant describes a species badly."]}, "run_times": ["search over shapes, conformers and spins, with the learned potential OrbMol-v2, 3 runs (10 to 23 atoms): 20 to 144 s each on 4 vCPUs (AMD EPYC, Intel Xeon).", "PBE0-D3(BJ) relaxations and vibrations, in the DFT code (23 atoms): 354 s on 8 vCPUs (AMD EPYC).", "single points in four functionals, with PBE0's charges and bond orders, in the DFT code (23 atoms): 623 s on 8 vCPUs (AMD EPYC).", "PBE0-D3(BJ) relaxations and vibrations, in the DFT code, 2 runs (10 to 13 atoms): 28 to 431 s each on 4 vCPUs (AMD EPYC).", "single points in four functionals, with PBE0's charges and bond orders, in the DFT code, 2 runs (10 to 13 atoms): 54 to 323 s each on 4 vCPUs (AMD EPYC).", "PBE0 single points without and with spin–orbit coupling, in the DFT code (23 atoms): 34 s on 8 vCPUs (Intel Xeon).", "CCSD(T) in a triple-zeta basis, and MP2 in a quadruple-zeta one, in the DFT code (23 atoms): 28 s on one H200.", "PBE0 single points without and with spin–orbit coupling, in the DFT code, 2 runs (10 to 13 atoms): 14 to 83 s each on 4 vCPUs (AMD EPYC).", "CCSD(T) in a triple-zeta basis, and MP2 in a quadruple-zeta one, in the DFT code (13 atoms): 677 s on 16 vCPUs (AMD EPYC).", "CCSD(T) in a triple-zeta basis, and MP2 in a quadruple-zeta one, in the DFT code (10 atoms): 66 s on 8 vCPUs (AMD EPYC).", "PBE0-D3(BJ) single points of the two unrelaxed fragments, in the DFT code (13 atoms): 10 s on 8 vCPUs (AMD EPYC)."]}